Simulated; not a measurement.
{"formula": "ScNi5P2", "space_group": "Immm", "property": "plasma frequency and Fermi velocity", "method": {"name": "r²SCAN", "program": "The DFT code and BoltzTraP2 26.3.1", "known_error": "In our tests on 28 metals, its plasma frequencies missed the measured ones by 13% in the median and were mostly too high, most of all in the magnets Fe and FeSn, at 1.7 and 2.6 times the measured."}, "notes": ["BoltzTraP2 interpolated the bands from 998 irreducible k-points. The sums over the Fermi surface are at 300 K, without spin–orbit coupling. The plasma frequency is Drude's, unscreened. All electrons are taken to have one mean free path λ, which isn't calculated. Correlations that make electrons heavier are left out.", "These are the figures of the magnetic order that is given, and can change much with that order."], "caution": "The crystal's structure or ground state is in some doubt; see the notes after the results.", "values": {"plasma_frequency_eV": 3.11, "rms_fermi_velocity_1e5_m_per_s": 2.67, "resistivity_times_mean_free_path_1e-16_ohm_m2": 15.7, "lowest_plasma_frequency_eV": 2.84, "highest_plasma_frequency_eV": 3.27, "resistivity_times_mean_free_path_along_best_axis_1e-16_ohm_m2": 14.3, "resistivity_times_mean_free_path_along_worst_axis_1e-16_ohm_m2": 18.3, "spin_polarisation_of_current_percent": 45}, "structure": {"cell": {"a": 3.555, "b": 6.402, "c": 8.528}, "sites": [["Sc", "2a", 0, 0, 0], ["Ni", "2d", 0.5, 0, 0.5], ["Ni", "8l", 0, 0.1911, 0.3496], ["P", "4j", 0.5, 0, 0.2468]], "relaxed_in": "r²SCAN", "starting_structure": "a calculated one from the Alexandria database"}, "ground_state": {"method": "r²SCAN", "program": "dft", "energy_above_hull_meV_per_atom": 38, "magnetic_order": "ferromagnetic", "kind_of_order_is_decided_in_this_method": false}, "notes_on_the_results": {"notes": ["The plasma frequency is 3.27 eV along c, 3.21 along b and 2.84 along a, with a root mean square of 3.11.", "The resistivity times λ is 14.3 × 10⁻¹⁶ Ω m² along c, 15.0 along b and 18.3 along a, with a harmonic mean of 15.7.", "The mean plasma frequency is 2.65 eV for the majority spin and 1.62 eV for the minority spin, which add in squares. In these sums the two spins have 0.25 and 0.38 states per eV and atom, with root-mean-square velocities of 3.64 and 1.79 × 10⁵ m/s. With one relaxation time, the current's spin polarisation is 45%, in favour of the majority spin.", "The remaining notes are on the crystal's structure and ground state.", "The magnetic order is undecided, since the lowest states are too close to rank with confidence. DFT often gives a metal weak moments that the real one lacks, so this one's may not be real."]}, "run_times": {"this_property": ["r²SCAN single point with band energies, 6 runs (8 atoms, 864 k-points, spin-polarised): from 18 s (bands at 356 k-points) to 29 s (bands at 499 k-points) on 16 vCPUs (AMD EPYC), summing to 2.1 min.", "BoltzTraP2, band interpolation and Boltzmann transport, 3 runs (8 atoms, 12 bands): from 6 s (144 irreducible k-points) to 12 s (998 irreducible k-points) on 4 vCPUs (AMD EPYC), summing to 25 s.", "Together these used 36 vCPU-minutes."]}}